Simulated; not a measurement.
{"formula": "CaIrZnIn", "space_group": "Cmc2_1", "property": "electric field gradients and quadrupole couplings", "method": {"name": "r²SCAN", "program": "dft", "known_error": "These runs use's own PAW data, which differ from the ground state's."}, "notes": ["The gradients are for atoms at rest. Vzz is the tensor's principal value of largest size. A coupling is the size of eQVzz/h, for the isotope's tabulated quadrupole moment Q (Stone, IAEA, INDC(NDS)-0833, 2021).", "Spin–orbit coupling is left out, which can move the gradients at and beside Ir and In. In our tests it moved some heavy elements' by next to nothing, and Bi's in Bi₂Se₃ by over half."], "caution": "Some of these results are doubtful; see the notes after them.", "structure": {"cell": {"a": 4.223, "b": 10.37, "c": 7.529}, "sites": [["Ca", "4a", 0, 0.0684, 0], ["Ir", "4a", 0, 0.2151, 0.4855], ["Zn", "4a", 0, 0.3402, 0.7922], ["In", "4a", 0, 0.3599, 0.1854]], "relaxed_in": "r²SCAN", "starting_structure": "a calculated one from the Open Quantum Materials Database"}, "values": {"sites": {"Ca": {"Vzz_1e21_V_per_m2": -3.3, "asymmetry": 0.93, "isotope": "43Ca", "quadrupole_coupling_size_MHz": 3.26, "highest_NQR_line_MHz": 0.634}, "Ir": {"Vzz_1e21_V_per_m2": -6.4, "asymmetry": 0.86, "Vzz_axis": "at 61° to its shortest bond (to Zn)", "isotope": "191Ir", "quadrupole_coupling_size_MHz": 126, "highest_NQR_line_MHz": 70.5}, "Zn": {"Vzz_1e21_V_per_m2": 4.17, "asymmetry": 0.34, "isotope": "67Zn", "quadrupole_coupling_size_MHz": 12.3, "highest_NQR_line_MHz": 3.61}, "In": {"Vzz_1e21_V_per_m2": 7.4, "asymmetry": 0.53, "isotope": "115In", "quadrupole_coupling_size_MHz": 138, "highest_NQR_line_MHz": 22.5}}}, "ground_state": {"method": "r²SCAN", "program": "dft", "energy_above_hull_meV_per_atom": 64, "magnetic_order": "none"}, "notes_on_the_results": {"notes": ["By Löwdin's projections in the DFT code, Ir's d orbitals hold 8.43 electrons, and dxy + dx²−y² − (dxz + dyz)/2 − dz² is +0.08, with z along the axis of Vzz. These counts move charge from anions to cations, so they compare only between sites with like neighbours, and to about 0.03 electron. A positive imbalance makes Vzz more positive, but uneven p orbitals, which aren't counted, often outweigh it.", "The gradient at Ir is less sure than the known error says.", "At Ca, Zn and In, a coarser mesh of k-points may change the gradient by up to a quarter, or by 0.04 × 10²¹ V/m² where it is small.", "Where the asymmetry is near 1, Vzz's sign and axis say little."]}, "run_times": {"this_property": ["r²SCAN single point with electric field gradients (8 atoms, 2,520 k-points): 3.4 min on 4 vCPUs (Intel Xeon).", "r²SCAN single point with electric field gradients on a coarser k-mesh as a check (8 atoms, 1,344 k-points): 2.0 min on 4 vCPUs (Intel Xeon).", "r²SCAN single point (8 atoms, 540 k-points): 72 s on 4 vCPUs (Intel Xeon).", "Together these used 26 vCPU-minutes."]}}